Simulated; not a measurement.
{"formula": "KLiB2Br8", "space_group": "R-3", "property": "effective masses", "method": {"name": "r²SCAN+rVV10 without spin–orbit coupling or phonons, as the bare bands' conductivity masses, averaged over each edge's carriers at 300 K", "program": "The DFT code and BoltzTraP2 26.3.1", "known_error": "We have no test on bands as narrow as its holes', whose masses depend strongly on the functional, and whose real carriers often hop as small polarons, while in our tests the electrons' masses of 12 semiconductors were 8% off HSE06's."}, "notes": ["A carrier's mass is the harmonic mean over directions.", "The distance to the next band is the least at one k-point, among the states within 0.1 eV of the edge.", "Coordinates of k are in the reciprocal axes of the conventional cell.", "The remaining notes are on the crystal's structure and ground state.", "The gap of a halide in r²SCAN+rVV10 is typically 25 to 35% too narrow, by our tests."], "caution": "Some of these results are doubtful; see the notes after them.", "structure": {"cell": {"a": 6.285, "c": 27.306}, "sites": [["K", "3a", 0, 0, 0], ["Li", "3b", 0, 0, 0.5], ["B", "6c", 0, 0, 0.2509], ["Br", "6c", 0, 0, 0.3246], ["Br", "18f", 0.0089, 0.3107, 0.7727]], "relaxed_in": "r²SCAN+rVV10", "starting_structure": "a calculated one from the Alexandria database"}, "values": {"electron_mass_mₑ": 1.3, "electron_masses_by_direction_mₑ": {"in the ab plane": 0.9, "along c": 20}, "electron_density_of_states_mass_mₑ": 5.4, "effective_density_of_conduction_states_at_300_K_per_cm3": 3.2e+20, "conduction_bottom_at": "near k = (0.62, −0.31, 1.29)", "distance_to_the_next_conduction_band_eV": 0.0, "hole_mass_mₑ": 4.7, "hole_masses_by_direction_mₑ": {"in the ab plane": 5.6, "along c": 3.5}, "hole_density_of_states_mass_mₑ": 12, "effective_density_of_valence_states_at_300_K_per_cm3": 1e+21, "valence_top_at": "near k = (0.19, 0.39, 0.79)", "distance_to_the_next_valence_band_eV": 0.0}, "ground_state": {"method": "r²SCAN+rVV10", "program": "dft", "energy_above_hull_meV_per_atom": 17, "magnetic_order": "none"}, "notes_on_the_results": {"notes": ["With spin–orbit coupling the valence top is at Γ, so the holes' masses may differ from these."]}, "run_times": {"this_property": ["r²SCAN+rVV10 single point with band energies, 6 runs (12 atoms, 32 k-points): from 6 s (bands at 35 k-points) to 21 s (bands at 320 k-points) on 16 vCPUs (Intel Xeon), summing to 76 s.", "r²SCAN+rVV10 single point with band energies (12 atoms, 32 k-points, bands at 2 k-points): 6 s on 4 vCPUs (Intel Xeon).", "BoltzTraP2, band interpolation and Boltzmann transport (12 atoms, 9 bands, 681 irreducible k-points): 26 s on 4 vCPUs (Intel Xeon).", "Together these used 22 vCPU-minutes."]}}